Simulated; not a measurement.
{"formula": "Ti2CCl2", "space_group": "R-3m", "property": "relaxed structure and formation energy", "method": {"name": "r²SCAN+rVV10", "program": "dft", "known_error": "On layered crystals in our tests, it missed measured formation enthalpies by 0.08 eV per atom and volumes by 1.9% on average. Its competing phases and elements may have used any of our builds. Put on one zero, their energies agreed within 0.13 meV per atom in nine of ten, but about one magnetic run in fifty ended in another state."}, "notes": ["The hull is built from a list of measured and predicted phases of these elements, in the same method. Most of those were relaxed by a learned potential and then loosely by DFT, which in a few left the potential's cell as it was.", "In our tests the cohesive energies of 22 transition metals missed by 0.4 eV per atom on average, and a compound carries its elements' errors in proportion.", "The states at the Fermi level are averaged over about 0.1 eV."], "structure": {"cell": {"a": 3.215, "c": 25.881}, "sites": [["Ti", "6c", 0, 0, 0.3753], ["C", "3a", 0, 0, 0], ["Cl", "6c", 0, 0, 0.2269]], "relaxed_in": "r²SCAN+rVV10", "before_relaxation": {"source": "a calculated one from the Alexandria database", "space_group": "R-3m", "cell": {"a": 3.231, "c": 28.632}, "sites": [["Ti", "6c", 0, 0, 0.3714], ["C", "3a", 0, 0, 0], ["Cl", "6c", 0, 0, 0.2365]]}}, "values": {"formation_energy_eV_per_atom": -1.663, "energy_above_hull_meV_per_atom": 0, "cohesive_energy_eV_per_atom": 5.7, "band_gap_eV": 0.0, "states_at_fermi_level_per_eV_per_atom": 0.31, "unenhanced_sommerfeld_coefficient_mJ_per_K2_per_mol_of_atoms": 0.73, "density_g_per_cm3": 3.84, "volume_Å3_per_atom": 15.45, "magnetic_order": "none", "dimensions_of_bonding": 2, "is_polar": false, "nearest_neighbours_Å": {"Ti–C": 2.15, "Ti–Cl": 2.5}, "neighbours": {"Ti": "3 C at 2.15 Å, 3 Cl at 2.50 Å and 3 Ti at 2.86 Å [TiC₃Cl₃ octahedron, angles 80 to 97°]", "C": "6 Ti at 2.15 Å", "Cl": "3 Ti at 2.50 Å"}, "lowest_mixture_of_other_formulas": [{"formula": "Ti6CCl12", "space_group": "R-3", "share_of_atoms": 0.633, "formation_energy_eV_per_atom": -1.879, "structure_is_by_analogy": true}, {"formula": "Ti6C5", "space_group": "C2/m", "share_of_atoms": 0.367, "formation_energy_eV_per_atom": -1.009, "structure_is_from": "Alexandria"}], "energy_above_that_mixture_meV_per_atom": -103}, "notes_on_the_results": {"notes": ["DFT reaches this structure both by itself and after a learned potential has taken the relaxation's first steps. No distortion of lower symmetry was looked for, except any that an order of spins or orbitals brings, so the crystal may be unstable against one.", "Through its 3 C and 3 Cl, Ti shares edges with 9 Ti, and corners with 3 Ti (Ti–C–Ti 180°).", "The strongest bonds, judged by their lengths, form layers, and the shortest contact between those is Cl–Cl at 3.63 Å.", "The formation energy is relative to ω-Ti (lower in r²SCAN+rVV10 than its usual form), graphite and Cl₂ molecules.", "Another structure of this formula, one from the Materials Project in space group P-3m1, is level with the crystal, and has nearly the same volume.", "No lower state came from starting with parallel or opposed spins."]}, "run_times": {"relaxation_and_ground_state": ["The learned potential PET-MAD, first guess at the structure, which DFT may not use (5 atoms): 14 s on 4 vCPUs (Intel Xeon).", "r²SCAN+rVV10 single point, 9 runs: from 6 s (5 atoms, 512 k-points, light settings) to 23 s (5 atoms, 432 k-points, spin-polarised, light settings) on 4 vCPUs (Intel Xeon), summing to 91 s.", "r²SCAN+rVV10 single point, 2 runs (10 atoms, spin-polarised, light settings): 7 s (216 k-points) and 7 s (256 k-points) on 16 vCPUs (Intel Xeon).", "r²SCAN+rVV10 relaxation, 3 runs (5 atoms): from 9 s (196 k-points, 5 steps) to 17 s (578 k-points, 7 steps) on 4 vCPUs (Intel Xeon), summing to 36 s.", "r²SCAN+rVV10 relaxation (5 atoms, 1,250 k-points, 5 steps): 9 s on 16 vCPUs (Intel Xeon).", "r²SCAN+rVV10 single point with band energies (5 atoms, 675 k-points, bands at 276 k-points): 16 s on 4 vCPUs (Intel Xeon).", "Together these used 17 vCPU-minutes."]}}